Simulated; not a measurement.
{"formula": "Cr3Fe2N", "space_group": "P4_12_12", "property": "magnetic ground state among collinear orders", "method": {"name": "r²SCAN", "program": "dft", "known_error": "On metals of V to Ni other than oxides and halides in our tests, it told rightly whether a magnet has a net moment or is an antiferromagnet in 82 of 96, made strong magnets' net moments 14% too large on average, and gave moments to 13 of 22 that have no magnetic order. Its competing phases and elements may have used any of our builds. Put on one zero, their energies agreed within 0.13 meV per atom in nine of ten, but about one magnetic run in fifty ended in another state."}, "notes": ["The moments are spins alone, and a site's is that within a sphere whose radius is about 0.4 of its atom's shortest bond.", "A label such as Cr2 counts that element's sites, in the structure's order.", "Moments that are too large can reverse the polarisation's sign, as they do in iron.", "In our tests r²SCAN made most magnetic metals' net moments too large, a few by over half. A weak moment can be several times too large, and even a large one may not be real.", "r²SCAN puts the magnetic metals Cr, Fe and Co too low in energy beside many of their compounds, so this crystal's energy above the hull may be too high."], "caution": "Some of these results are doubtful; see the notes after them.", "values": {"magnetic_order": "ferrimagnetic", "kind_of_order_is_decided_in_this_method": true, "net_moment_μB_per_formula_unit": 2.64, "magnetisation_T": 0.46, "site_moments_μB": {"Cr2": -1.97, "Cr1": 1.98, "Fe": 2.55, "N": 0.1}, "spin_polarisation_at_fermi_level_percent": -16, "list_of_orders": [{"order": "the ground state's order (spins opposed in none of the Fe–Fe pairs at 2.38 Å, 2/3 of the Cr–Cr pairs at 2.64 Å, 2/3 of the Cr–Fe pairs at 2.66 Å and 2/3 of the Cr–Cr pairs at 3.94 Å)", "energy_meV_per_magnetic_atom": -147}, {"order": "spins opposed in none of the Fe–Fe pairs at 2.38 Å, 2/3 of the Cr–Cr pairs at 2.64 Å, 7/12 of the Cr–Fe pairs at 2.66 Å and 1/3 of the Cr–Cr pairs at 3.94 Å", "energy_meV_per_magnetic_atom": -112}, {"order": "spins opposed in 1/3 of the Fe–Fe pairs at 2.38 Å, 2/3 of the Cr–Cr pairs at 2.64 Å, 1/3 of the Cr–Fe pairs at 2.66 Å and all of the Cr–Cr pairs at 3.94 Å", "energy_meV_per_magnetic_atom": -97}, {"order": "Cr opposed to Fe (spins opposed in none of the Fe–Fe pairs at 2.38 Å, none of the Cr–Cr pairs at 2.64 Å, all of the Cr–Fe pairs at 2.66 Å and none of the Cr–Cr pairs at 3.94 Å) (1.0 μB on Cr)", "energy_meV_per_magnetic_atom": -50}, {"order": "parallel spins (0.7 μB on Cr)", "energy_meV_per_magnetic_atom": 0}]}, "structure": {"cell": {"a": 6.477, "c": 6.353}, "sites": [["Cr", "4a", 0.0383, 0.0383, 0], ["Cr", "8b", 0.1267, 0.2904, 0.3271], ["Fe", "8b", 0.0606, 0.6814, 0.2096], ["N", "4a", 0.6324, 0.6324, 0]], "relaxed_in": "r²SCAN", "starting_structure": "a calculated one from the Alexandria database"}, "ground_state": {"method": "r²SCAN", "program": "dft", "energy_above_hull_meV_per_atom": 238}, "notes_on_the_results": {"notes": ["By their coarse meshes of k-points, the list's energies can be several meV off.", "The polarisation is averaged over about 0.1 eV, and is negative since it favours the minority spin.", "The crystal's relaxation began in space group P4_132 with 24 atoms in the primitive cell, and didn't keep that symmetry.", "Spins are parallel out to 2.42 Å, and opposed in all of the Cr2–Fe pairs at 2.55 Å and in all at 2.60 Å. The pairs that N bridges at over 140° are Cr–N–Cr at 3.94 Å (154 to 161°), 2/3 opposed.", "This is the lowest state found from 95 collinear starts. The list's distances and energies, per Cr or Fe atom, are from rougher runs with fewer k-points, on one structure close to the final one. With the two compared states relaxed and with the full k-points, this state lies 83 meV per Cr or Fe atom below the state whose large Fe spins are parallel. The list leaves out further states, from −77 up.", "By our own fit to the orders' energies, the couplings compete. So a non-collinear order, which this search leaves out, may be lower."]}}